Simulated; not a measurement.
{"formula": "ScTi2Ga4", "space_group": "I4/mmm", "property": "phonon-limited electrical resistivity", "method": {"name": "An attempt at harmonic phonons and their coupling to the electrons by linear response in r²SCAN, without spin–orbit coupling, and then at the Boltzmann equation, whose result our own script scales to the converged plasma energy", "program": "dft", "known_error": "In our tests it gave 0.35 to 1.6 times the measured resistivities of 37 compounds, and typically 0.85 times."}, "notes": ["Spin fluctuations are left out, and if they are strong here they would add to the resistivity.", "The remaining notes are on the crystal's structure and ground state.", "r²SCAN can give a metal moments that are too large, or that the real one lacks, and can choose the wrong order."], "caution": "Some of these results are doubtful; see the notes after them.", "values": {"resistivity_300K_microohm_cm": null}, "structure": {"cell": {"a": 6.546, "c": 5.494}, "sites": [["Sc", "2a", 0, 0, 0], ["Ti", "4d", 0, 0.5, 0.25], ["Ga", "8h", 0.3017, 0.3017, 0]], "relaxed_in": "r²SCAN", "starting_structure": "a calculated one from the Materials Project"}, "ground_state": {"method": "r²SCAN", "program": "dft", "energy_above_hull_meV_per_atom": 0, "magnetic_order": "antiferromagnetic"}, "notes_on_the_results": {"notes": ["No value is given. The ground state has moments, which a run in PBEsol didn't keep, and this calculation is of the crystal without them.", "The run's numbers follow all the same. They may be far off.", "The DFT code relaxed the crystal again in r²SCAN, where its volume is 0.6% smaller and its cell's proportions change by 2%. Linear response gave its harmonic phonons and their coupling to the electrons, on a mesh that stands for a supercell 16 Å wide. The electrons' smearing of 0.4 eV, with which the phonons were calculated, can hide a weak charge-density wave. For the sums over the Fermi surface, the phonons and their coupling were interpolated onto a much denser mesh.", "By the Boltzmann equation, phonons give a perfect crystal 32.9 μΩ cm at 300 K, as the inverse of its mean conductivity. It is 42.5 in the plane of a and b, and 22.7 along c.", "Carriers, in r²SCAN: a plasma energy of 3.79 eV, 0.62 states per eV per atom at the Fermi level, and a root mean square speed of 0.38 × 10⁶ m/s. The plasma energy is a root mean square over directions. It is 3.33 in the plane of a and b, and 4.57 along c.", "Scattering: λ = 0.39, and λ_tr = 0.42 with each collision counted by how much it turns the current. Half of λ_tr comes from phonons under 16.8 meV. The lifetime, by Drude's formula, is 10.4 fs.", "In μΩ cm, the resistivity is 1207 λ_tr over the square of the plasma energy in eV, times 0.94 for how fully 300 K excites the phonons, and times 0.99 for the rest: the current favours the states that scatter least, and the bands change within kT of the Fermi level. With only the temperature and the phonons' excitation changed, as in Ziman's formula, it rises by 0.370% per K at 300 K, and falls to 4.76 μΩ cm at 77 K, where that formula errs high. Half of the resistivity at 77 K comes from phonons under 13.0 meV.", "The mean free path, weighted by the current, is 4.78 nm. A square wire 8 nm wide along c, the best of three directions at right angles, would have 29.3 μΩ cm, if its walls scatter every electron diffusely. Wires in other directions may differ: in our two tests on cubic metals, they gave up to 7% more in NiAl, and about twice as much in ReO₃.", "By Drude's formula, the resistivity is scaled from the plasma energy on the Fermi surface's mesh to the converged one. The mean free path isn't scaled, and its change with the mesh isn't given. With an eighth of the points on the mesh for the Fermi surface, the resistivity comes out 1% lower, and the wire's differs by 1%. The full mesh's density of states is within 3% of the converged one. The phonons' own mesh wasn't refined. The phonons were calculated directly at none of the wavevectors that would double the primitive cell, so an instability there could be missed."]}, "run_times": {"this_property": ["r²SCAN single point, 2 runs (7 atoms): 5 s (5×5×5 k-mesh) and 10 s (9×9×9 k-mesh) on 4 vCPUs (AMD EPYC).", "r²SCAN relaxation (7 atoms, 7×7×7 k-mesh, 5 steps): 10 s on 4 vCPUs (AMD EPYC).", "r²SCAN DFPT electron–phonon coupling with its ground state, Boltzmann resistivity and Eliashberg equations (7 atoms, 6×6×6 k-mesh, 3×3×3 q-mesh, 16×16×16 fine k- and q-mesh): 5.8 min on 60 vCPUs (AMD EPYC).", "Together these used 5.9 vCPU-hours."]}}